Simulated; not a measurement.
{"defect": "interstitial N", "place": "in the electrode's outer plane at interface 1", "stack": "orthorhombic Hf₀.₅Zr₀.₅O₂ between W(001) electrodes with 6.0 more O per nm²", "series": ["Interstitial N, in a stack of orthorhombic Hf₀.₅Zr₀.₅O₂ between W(001) electrodes with 6.0 more O per nm², by its depth", "Interstitials at interface 1, in a stack of orthorhombic Hf₀.₅Zr₀.₅O₂ between W(001) electrodes with 6.0 more O per nm², by the element", "Interstitial N at the interface, for orthorhombic Hf₀.₅Zr₀.₅O₂ between electrodes, by the electrode"], "model": "The clean cell has 274 atoms and an area of 133 Å², with sides of 11.4 and 11.7 Å. It repeats the electrode and the oxide with no vacuum, so it's a shorted capacitor with two interfaces, whose outer planes of metal are 18.6 Å apart. The electrode is 6 atomic planes of bcc W(001). It's strained by +3.0% and −1.2% in the plane, to fit the oxide, which has r²SCAN's lattice. The oxide has 8 O atoms beyond its formula for each interface. Its interior is polarised across the layers, from interface 2 towards interface 1, and its planes of Hf and Zr alternate. From interface 1 to 2, its planes of 10 cations have 18, 20, 20, 20, 20, 20 and 18 O atoms before, between and after them. The learned potential PET-MAD annealed its faces from 2200 K, with springs that kept the electrode whole and the layers from mixing. r²SCAN took the lowest of 3 such stacks, tried 14 local disturbances on it (none of the last round lowered it by over 0.06 eV), and relaxed its atoms and period. It is one model, and a real interface has many structures. ", "method": "Plane-wave PAW DFT, with waves that fade out about a cutoff of 510 eV and end at 561, a shifted 2×2×1 k-mesh and 0.2 eV of Gaussian smearing, extrapolated to none. The meta-GGA r²SCAN relaxed all the atoms. The screened hybrid HSE06, the meta-GGA LAK and the GGA PBEsol are single points on its structures. Each functional's last run had a search for lower electronic states, and a free spin unless a note says otherwise. A hybrid gives the oxide the widest gap of these, and is the least suited to the metal. The learned potential PET-MAD tried it in 14 voids of this region, and relaxed 40 more starts around the best. r²SCAN relaxed 5 of the resulting forms. Before r²SCAN's lowest form was chosen, another learned potential relaxed 64 distortions of the best so far, and r²SCAN relaxed 3 of the new forms that it gave. The lattice is the clean stack's. Every formation energy includes r²SCAN's step to a 4×4×1 mesh, which is +0.02 eV. The oxide's band edges are its bulk's in the same functional, lined up by the potential at its inner atoms. The cell is neutral, so any charge on the defect comes from the electrodes, whose Fermi level sets it. Every value is for this cell's 7.5 × 10¹³ defects per cm², with no correction to a lone defect. Inside the oxide that density favours smaller charges, lowers a positive defect's levels and raises a negative one's. No value has vibrations or temperature.", "known_errors": "Against 10 measured barriers for electrons, in stacks with stoichiometric interfaces, HSE06 was 1.34 eV off on average (42% of their size), mostly too low. That failed our check, as it did no better between like cases than predicting no change. Against 8 measured barriers for electrons, in stacks with oxidised interfaces, HSE06 was 0.80 eV off on average (25% of their size), mostly too low. That failed our check, as it did no better between like cases than predicting no change. A defect's shift of the barrier had the measured sign in 9 of 9 cases in HSE06, as a median over sites, though 7 of those medians were under 0.1 eV. No formation energy or size of a shift was checked. Where this model's barriers differ from a real gate's, a defect inside the oxide can take another charge there, and its energy differs by about its charge times that. In r²SCAN, doubling the cell's area (at one k-point) lowered the formation energies of charged defects inside the oxide by 0.07 to 0.21 eV in HfO₂ (four cases, averaging 3.5% of their mean size) and by 0.4 to 0.5 eV in SiO₂ (three, 23%). It moved two in amorphous Al₂O₃ by −0.1 and +0.7 eV, the second of which had rebuilt the small cell's glass, and two at an interface by up to 0.06 eV. A harder search, from other random starts, agreed within 0.02 eV in 22 of 23 sampled cases, and lowered one O vacancy in a glass by 1.4 eV (23%). Both used only PET-MAD. Further starts from another learned potential lowered 5 of 50 cases by over 0.1 eV, by a median of 0.4 eV (19%) and up to 4.8, and the method says whether this case had those. No search annealed, so a lower form can still be missed, above all in a glass.", "notes": ["In LAK the spins of far atoms differ from the clean stack's, which adds noise to that energy."], "conventions": "A formation energy exchanges atoms with N₂ molecules. Edges and peaks count from the Fermi level, and the near atoms' places from the defect, with z rising through the oxide from interface 1 to 2. The barrier runs from the Fermi level to the oxide's conduction edge. The bands' shift fades towards a far electrode because the two are shorted. The barrier's shift follows that of the bands back to the nearer interface, and a positive one raises the electrode's effective work function.", "formation_energy_eV": {"HSE06": -1.68, "LAK": -1.46, "r²SCAN": -1.73, "PBEsol": -1.91}, "electron_barrier_of_the_clean_interface_eV": {"HSE06": 1.6, "LAK": 1.27, "r²SCAN": 1.24, "PBEsol": 1.06}, "shift_of_that_barrier_eV": {"HSE06": 0.01, "LAK": 0.0, "r²SCAN": 0.01, "PBEsol": 0.01}, "agreement_of_the_functionals": {"formation_energy": "the same sign in all, with a spread of 0.45 eV, or 27% of its mean size", "shift_of_the_barrier": "within 0.02 eV of zero in all, with a spread of 0.01 eV"}, "relaxed_structure": {"r²SCAN": {"bonds_angstrom": {"N275": {"W72": 1.9, "W76": 1.99, "W60": 2.15, "W61": 2.17}}, "new_bonds_between_host_atoms_angstrom": {"Zr91–O263": 2.18}, "broken_bonds_angstrom": {"W72–W76": 3.88, "Zr89–O263": 3.61}, "largest_move_of_a_host_atom_angstrom": {"within 5 Å": 1.37, "beyond": 0.3}, "near_atoms_angstrom": {"N275": [0.0, 0.0, 0.0], "W72": [0.97, 1.62, 0.16], "W76": [-1.17, -1.61, 0.02], "W60": [1.24, -0.94, -1.48], "W61": [-1.29, 0.85, -1.53], "O87": [-1.14, -1.39, 2.07], "O262": [2.43, -0.39, 1.71], "Zr89": [0.76, -1.31, 2.76], "O263": [1.19, 2.19, 2.0], "O259": [-2.4, 1.74, 1.52], "W73": [-1.7, 3.04, -0.01], "W46": [0.9, 1.34, -3.1], "W71": [3.45, -0.55, -0.03], "W77": [-3.48, 0.5, -0.04], "W50": [-0.99, -1.39, -3.13], "W75": [1.57, -3.22, -0.18], "O260": [1.21, -3.04, 1.71]}}}, "other_minima_without_the_electronic_search": {"r²SCAN": [{"eV_higher": 0.38, "bonded_to": "four W and one Zr"}, {"eV_higher": 0.43, "bonded_to": "four W"}, {"eV_higher": 0.58, "bonded_to": "four W and one Zr"}, {"eV_higher": 0.74, "bonded_to": "four W and one Zr"}, {"eV_higher": 0.8, "bonded_to": "four W"}, {"eV_higher": 0.84, "bonded_to": "five W"}]}, "electrons": {"HSE06": {"oxide_edges_nearest_the_defect_in_the_clean_stack_eV": {"valence": -3.97, "conduction": 1.6}, "bader_charges": {"N275": -1.53, "W72": 1.0, "W76": 0.75, "W60": 0.36, "W61": 0.26}, "their_changes_from_the_clean_stack": {"W72": 0.55, "W76": 0.37, "W60": 0.3, "W61": 0.21}, "spin_on_the_near_atoms_muB": 0.0, "shift_of_the_oxide's_bands_eV_by_distance_from_that_interface": {"4 Å": -0.01, "7 Å": 0.01, "9 Å": 0.01, "12 Å": 0.0, "15 Å": 0.01}}, "LAK": {"oxide_edges_nearest_the_defect_in_the_clean_stack_eV": {"valence": -3.31, "conduction": 1.27}, "bader_charges": {"N275": -1.59, "W72": 1.01, "W76": 0.76, "W60": 0.39, "W61": 0.28}, "their_changes_from_the_clean_stack": {"W72": 0.58, "W76": 0.4, "W60": 0.31, "W61": 0.21}, "spin_on_the_near_atoms_muB": 0.0, "shift_of_the_oxide's_bands_eV_by_distance_from_that_interface": {"4 Å": -0.02, "7 Å": 0.01, "9 Å": 0.0, "12 Å": 0.0, "15 Å": 0.0}}, "r²SCAN": {"oxide_edges_nearest_the_defect_in_the_clean_stack_eV": {"valence": -3.21, "conduction": 1.24}, "bader_charges": {"N275": -1.5, "W72": 0.99, "W76": 0.74, "W60": 0.36, "W61": 0.26}, "their_changes_from_the_clean_stack": {"W72": 0.56, "W76": 0.37, "W60": 0.29, "W61": 0.21}, "spin_on_the_near_atoms_muB": 0.0, "shift_of_the_oxide's_bands_eV_by_distance_from_that_interface": {"4 Å": -0.01, "7 Å": 0.01, "9 Å": 0.01, "12 Å": 0.0, "15 Å": 0.0}}, "PBEsol": {"oxide_edges_nearest_the_defect_in_the_clean_stack_eV": {"valence": -2.81, "conduction": 1.06}, "bader_charges": {"N275": -1.42, "W72": 0.96, "W76": 0.72, "W60": 0.33, "W61": 0.25}, "their_changes_from_the_clean_stack": {"W72": 0.53, "W76": 0.35, "W60": 0.29, "W61": 0.22}, "spin_on_the_near_atoms_muB": 0.0, "shift_of_the_oxide's_bands_eV_by_distance_from_that_interface": {"4 Å": -0.01, "7 Å": 0.01, "9 Å": 0.0, "12 Å": 0.0, "15 Å": 0.0}}}, "run_times": ["survey of an interstitial's places with the learned potential PET-MAD (275 atoms): 142 s on 16 vCPUs (Intel Xeon).", "search of the defect's forms with the learned potential PET-MAD (275 atoms): 362 s on 16 vCPUs (AMD EPYC).", "relaxation with r²SCAN, 10 runs (274 to 275 atoms): 97 to 387 s each on 32 vCPUs (AMD EPYC, Intel Xeon).", "single point with r²SCAN, 4 runs (274 to 275 atoms): 347 to 988 s each on 32 vCPUs (AMD EPYC).", "relaxations with a learned potential, and not DFT (275 atoms): 13 s on one shared H100.", "single point with HSE06 (274 atoms): 322 s on one H200.", "single point with HSE06 (275 atoms): 311 s on one H100.", "single point with LAK (274 atoms): 4,591 s on 32 vCPUs (AMD EPYC).", "single point with LAK (275 atoms): 130 s on one H100.", "single point with PBEsol, 2 runs (274 to 275 atoms): 509 to 851 s each on 32 vCPUs (AMD EPYC)."]}